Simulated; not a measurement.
{"formula": "Pd5CuZn2", "space_group": "Pbam", "property": "optical response and colour of a metal", "method": {"name": "r²SCAN", "program": "dft", "known_error": "In our tests on 21 metals, its reflectance near 633 nm missed the measured one by 4 percentage points in the median, but by 19 to 28 in copper, TiN and AuAl₂, and in an earlier test by 38 in VN."}, "notes": ["The spectrum is that of independent particles, without local fields or spin–orbit coupling. The free electrons' damping isn't calculated, but taken as 0.1 eV. The transitions between bands are smeared by 0.1 eV, and their lifetimes, which would smooth peaks and dips, are left out.", "A reflectance is a flat surface's at normal incidence, and the colour is that of its mirror reflection in daylight. They and ε are means over polarisations. The film is free-standing and has that mean ε, and the sunlight is AM1.5G. The sphere is far smaller than the wavelength, and a value for a range is a mean over photon energy.", "The lowest plasmon is taken as the first energy at which ε₁ rises through zero with an ε₂ under 2, or under 5 if that zero is sharp."], "values": {"unscreened_plasma_energy_of_free_electrons_eV": 4.09, "least_unscreened_plasma_energy_over_polarisations_eV": 3.38, "polarisation_of_plasmon_and_onset": "along a", "lowest_plasmon_eV": null, "interband_onset_eV": null, "reflectance_percent": {"450 nm": 55, "550 nm": 57, "633 nm": 60, "650 nm": 61}, "permittivity_at_633_nm": {"ε1": -6.6, "ε2": 18}, "interband_ε2": {"0.5 eV": 78, "0.75 eV": 75, "1 eV": 46, "1.25 eV": 29, "1.5 eV": 25, "2 eV": 17, "3 eV": 11, "5 eV": 5.5}, "plasmonic_quality_−ε1/ε2_at_633_nm": 0.37, "colour_CIELAB": {"L*": 81, "a*": 0, "b*": 2, "C*": 2}, "sunlight_absorbed_by_an_opaque_piece_percent": 35, "daylight_through_a_10_nm_film_percent": 26, "width_of_hyperbolic_range_eV": 0.0, "absorption_of_a_small_sphere_in_water_um2_per_um3": {"400 to 700 nm": 19, "700 to 1350 nm": 4.7}, "mean_interband_ε2_from_800_to_2500_nm": 49}, "structure": {"cell": {"a": 5.285, "b": 10.214, "c": 4.173}, "sites": [["Pd", "2a", 0, 0, 0], ["Pd", "4g", 0.1321, 0.2633, 0], ["Pd", "4h", 0.1695, 0.6137, 0.5], ["Cu", "2c", 0, 0.5, 0], ["Zn", "4h", 0.1633, 0.87, 0.5]], "relaxed_in": "r²SCAN", "starting_structure": "a calculated one from the Alexandria database"}, "ground_state": {"method": "r²SCAN", "program": "dft", "energy_above_hull_meV_per_atom": 32, "magnetic_order": "none"}, "notes_on_the_results": {"notes": ["The free electrons' plasma energy is 4.09 eV (4.5 along a, 4.3 along b and 3.4 along c). The plasmon is given for light polarised along a, where the crystal conducts best. That polarisation's ε₁ first rises through zero at 6.52 eV, but with an ε₂ of 3.6 that is too damped to count as a plasmon. With such a loss a zero counts only if its width is under a fifth of its energy, and this one's width is more than that energy. That polarisation has no plasmon up to 24 eV.", "For light polarised along a, the ε₂ of the transitions between bands is already over 1 at 0.3 eV, the lowest energy that is looked at, so no onset is given.", "At 633 nm, depending on the polarisation, it reflects 62% along a, 60% along b and 58% along c, a contrast of 5 points by the unrounded values.", "The absorption of a small sphere of it in water has no strong, clear peak between 0.5 and 5 eV, but rises to 85 μm² per μm³ by 5 eV. The sphere's plasmon needs ε₁ near −3.5 and a small ε₂.", "From 6.37 eV to 6.74 eV, ε₁ is negative for one polarisation and positive for another, and that is the widest of several such stretches. But to count as hyperbolic it has to be larger in size than ε₂ in both, and no such range is 0.05 eV wide. Within that stretch it comes nearest at 6.64 eV, where ε is 0.03 + 3.6i along a, 0.17 + 3.6i along b and −0.15 + 3.3i along c."]}, "run_times": {"this_property": ["r²SCAN single point with independent-particle optics (16 atoms, 252 k-points, 126-point k-mesh for the optics, 254 bands, k·p interpolation between the k-points): 6.9 min on 4 vCPUs (Intel Xeon)."]}}